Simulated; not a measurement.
{"formula": "As2Se2S", "space_group": "R-3m", "property": "lattice thermal conductivity", "of": {"temperature_K": 300}, "method": {"name": "harmonic phonons by finite displacements in r²SCAN+rVV10", "program": "Our DFT code for the forces and phonopy 4.13 for the interpolation, with our own scripts for the force constants and sums", "known_error": "In our tests of r²SCAN, 11 of 136 crystals with a measured structure had an imaginary mode, and in 7 crystals whose lowest mode was at 20i to 73i cm⁻¹, VASP's lay within 9 cm⁻¹ of it."}, "notes": ["Wavevectors q are in the reciprocal axes of the conventional cell."], "caution": "Some of these results are doubtful; see the notes after them.", "structure": {"cell": {"a": 3.718, "c": 27.74}, "sites": [["As", "6c", 0, 0, 0.3924], ["Se", "6c", 0, 0, 0.2212], ["S", "3a", 0, 0, 0]], "relaxed_in": "r²SCAN+rVV10", "starting_structure": "a calculated one from the Alexandria database"}, "values": {"conductivity_W_per_m_K": null}, "ground_state": {"method": "r²SCAN+rVV10", "program": "our DFT code", "energy_above_hull_meV_per_atom": 46, "magnetic_order": "none"}, "notes_on_the_results": {"notes": ["No conductivity was calculated, since the Boltzmann equation needs every phonon to be real.", "There are imaginary modes at 2 of the 4 wavevectors that were calculated. The lowest calculated mode is 52i cm⁻¹ at q = (0, 1/2, 1). It has 86% of its kinetic energy on As. As moves furthest. So the crystal would distort at 0 K, unless zero-point motion prevents it. Heat can make such a structure stable, which harmonic phonons can't show.", "The remaining notes are on the crystal's structure and ground state.", "Another structure of this formula, one from our own calculations in space group P1, lies 44 meV per atom below the crystal.", "At its size, the gap in r²SCAN+rVV10 is typically 20 to 40% too narrow, by our tests, and can be under half the real one."]}, "run_times": {"this_property": ["Our DFT code, r²SCAN+rVV10 single point (5 atoms, 784 k-points): 13 s on 4 vCPUs (AMD EPYC).", "Our DFT code, r²SCAN+rVV10 single point, 22 runs: from 15 s (5 atoms, 784 k-points) to 32 s (10 atoms, 392 k-points) on 16 vCPUs (AMD EPYC), summing to 8.9 min.", "Our DFT code, r²SCAN DFPT permittivity and Born charges with their ground state (5 atoms, 432 k-points, further k-points of its own for the field's response): 43 s on 16 vCPUs (AMD EPYC).", "phonopy, phonon spectrum and thermal properties from given force constants (5 atoms): 3 s on 4 vCPUs (AMD EPYC).", "phonopy, phonon density of states from given force constants (5 atoms): 2 s on 4 vCPUs (AMD EPYC).", "Together these used 2.6 vCPU-hours."]}}